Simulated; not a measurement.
{"material": "amorphous SiO₂/largely crystalline HfO₂ with an oxide layer of 75% Pb and 25% V", "family": "dipole layers between amorphous silica and largely crystalline hafnia", "design": {"dopant": "Pb", "codopant": "V", "share": 25}, "added_cations_1e14_per_cm2": {"Pb": 5.44, "V": 1.81}, "method": "Learned potentials made this structure. NEP89 quenched the two films, and PET-MAD relaxed them, and then, with every mass set to 25 u, melted the middle of the stack at 5000 K, held it at 3200 K for 4.5 ps, cooled it to 1400 K in 9 ps and then to 100 K, and relaxed it. r²SCAN at 500 eV (PAW, Γ point, dipole correction) then relaxed it for up to 12 steps, towards 0.12 eV/Å. Atoms tagged 0 stayed where the potentials put them, and those tagged 2 moved as one body. The undoped stacks' and crystalline oxides' values were calculated beforehand in the DFT code, with the same PAW files. A threshold shift is the vacuum step of a blank, which is the same stack with a layer of HfO₂, less this stack's.", "check_against_measurements": "This method missed its check: for six elements, differences between mean shifts were 0.32 V off, where 0.25 was allowed and predicting no change gives 0.44. That supports a large change's direction, and not its size. The other quantities are unchecked. No measured shift was compared for Pb. No measured shift was compared for V.", "limits": "There is no silicon channel, gate metal or fixed charge, and the layer was put at the interface by hand. The potentials have no explicit long-range electrostatics. PET-MAD's energies favour large dipoles more than r²SCAN's do, so it probably exaggerates differences between layers. The slab's free faces can set its gap. The melt's height is fixed by an assumed volume for each oxide, which the added thickness mostly repeats.", "note": "This is one small glass. Its step scatters from glass to glass by 0.6 to 1.2 V, depending on the layer, so only the mean of many is a prediction. A state's shares are as the DFT code divides it among the atoms, and another division would give other shares.", "zero_of_the_shifts": "The blank only adds HfO₂ to HfO₂, which should shift nothing, yet its vacuum step lies 0.26 ± 0.05 V from that of the stack with no layer, for an unknown cause. So the zero of these shifts is unsure by about that much, and those from the blank were mostly more negative than the measured ones.", "threshold_shift_of_all_cells_V": {"mean": -0.784, "standard_error": 0.07, "cells": 127, "mean_from_the_stack_with_no_layer": -0.523}, "r2SCAN": {"vacuum_step_hafnia_less_silica_eV": -0.032, "slab_gap_eV": 2.222, "highest_filled_state_shares": {"Si": 0.0, "O": 0.95, "Hf": 0.05, "Pb": 0.0, "V": 0.0}, "lowest_empty_state_shares": {"Si": 0.0, "O": 0.28, "Hf": 0.03, "Pb": 0.02, "V": 0.67}, "threshold_shift_V": -1.373, "largest_force_left_eV_per_angstrom": 0.069, "dopants": {"Pb": {"effective_coordination_number": 3.36, "oxygen_bond_angstrom": 2.345, "share_of_its_oxygens_on_Si": 0.5, "share_of_its_oxygens_on_Hf": 0.7}, "V": {"effective_coordination_number": 3.95, "oxygen_bond_angstrom": 1.74, "share_of_its_oxygens_on_Si": 0.11, "share_of_its_oxygens_on_Hf": 0.78}}, "Si_O_Si_bridges": 42, "oxygens_on_one_Si": 12, "O_O_bonds": 0}, "structure_from_the_learned_potentials": {"cell_angstrom": [10.5, 10.5, 30.0], "elements": "Si O Si O O Si Si O Si O O O O Si O Si O O O O Si O Si O O Si Si Si O O O O Si O O Si O O O Si O O O Si O Si O O O O O O O Si Si O O O O O O O Si Si Si O Si O O Si O O O Hf O O O Hf Hf O Hf O O O O O O O O O O Hf O O O Hf O O O Hf O O O O O Hf O O O Hf O Hf O Hf Hf O Hf O O O O O Hf Hf O Hf Hf O O O Hf O Hf Hf O O Hf O O O Hf O Hf Hf O Pb O O O O Pb V Pb Pb O O O O Pb Pb O O V", "tags": "0000110001101111111110100001111010101101010011010100110011100000000011001221112122121221222111111121221122212212212212111222111122122112212221111111111111111111111", "positions_angstrom": [[4.75, 7.036, 8.798], [2.42, 5.132, 6.052], [0.911, 1.338, 6.316], [9.968, 1.146, 5.548], [8.359, 0.563, 12.14], [7.01, 5.379, 9.399], [4.015, 5.354, 6.429], [6.361, 6.863, 9.008], [9.177, 10.267, 5.98], [10.334, 7.821, 10.176], [5.741, 0.671, 12.01], [8.077, 5.046, 8.15], [9.867, 5.668, 15.244], [4.393, 0.854, 11.102], [5.742, 4.332, 9.707], [0.344, 8.083, 11.716], [0.595, 4.282, 10.445], [1.536, 4.904, 13.727], [4.568, 0.634, 9.513], [2.042, 8.957, 9.473], [1.787, 4.772, 9.536], [4.184, 5.686, 8.038], [3.006, 8.674, 10.731], [8.884, 2.545, 8.262], [4.571, 6.675, 5.641], [6.017, 2.934, 6.404], [1.333, 4.062, 6.645], [7.12, 1.377, 11.499], [3.195, 4.73, 10.402], [9.809, 9.75, 14.922], [3.432, 10.087, 11.486], [9.097, 10.41, 7.62], [0.931, 5.085, 15.249], [2.568, 8.235, 5.66], [4.116, 2.466, 11.184], [8.727, 3.839, 7.289], [10.167, 7.16, 12.8], [7.066, 1.269, 9.883], [7.56, 3.459, 6.2], [5.69, 6.651, 17.029], [10.188, 4.301, 6.652], [5.282, 4.653, 12.159], [1.618, 2.688, 5.81], [0.97, 7.788, 9.013], [1.646, 6.33, 9.077], [9.949, 0.606, 11.664], [4.386, 8.223, 7.737], [0.27, 1.657, 12.545], [6.209, 0.022, 7.656], [9.874, 0.818, 10.068], [0.701, 8.116, 7.478], [10.209, 9.089, 5.46], [7.514, 4.928, 13.634], [4.56, 4.012, 10.81], [6.171, 10.5, 6.026], [0.667, 1.459, 7.916], [7.637, 5.351, 10.938], [9.335, 2.071, 19.396], [4.174, 7.627, 10.247], [5.818, 1.536, 5.565], [7.659, 10.104, 5.45], [1.819, 3.884, 8.167], [4.148, 8.184, 6.114], [5.887, 1.155, 8.766], [1.2, 8.951, 6.174], [4.926, 4.071, 6.012], [9.696, 1.158, 8.506], [5.078, 9.391, 5.525], [0.818, 0.928, 16.402], [6.947, 4.514, 12.205], [1.77, 10.483, 6.186], [5.759, 2.565, 7.975], [4.176, 8.063, 20.361], [4.319, 2.514, 24.125], [0.319, 9.517, 22.537], [1.566, 7.806, 20.934], [1.591, 8.643, 16.273], [5.634, 9.378, 20.458], [6.985, 7.764, 23.023], [5.985, 10.361, 18.469], [4.322, 6.012, 24.124], [3.176, 0.764, 24.547], [3.376, 9.386, 18.245], [5.618, 7.762, 24.495], [8.717, 2.654, 15.325], [0.321, 6.016, 22.537], [5.569, 9.516, 22.539], [4.684, 6.307, 18.308], [0.366, 4.263, 24.492], [8.095, 2.514, 22.734], [8.097, 6.014, 22.732], [8.174, 4.544, 15.592], [7.196, 5.918, 19.048], [4.076, 1.886, 18.506], [6.679, 7.666, 20.908], [5.512, 6.031, 20.3], [9.759, 4.412, 20.366], [6.822, 0.744, 20.875], [8.425, 4.264, 24.545], [0.671, 6.068, 20.319], [5.566, 2.515, 22.538], [3.177, 7.765, 24.546], [2.022, 7.913, 11.831], [1.178, 2.836, 18.541], [0.316, 2.513, 22.534], [9.571, 2.513, 24.122], [3.175, 4.264, 24.55], [2.103, 6.062, 15.854], [5.617, 4.263, 24.494], [9.573, 9.513, 24.125], [6.727, 7.81, 17.482], [9.57, 6.013, 24.122], [0.369, 0.765, 24.494], [10.242, 2.46, 17.171], [1.734, 4.264, 23.021], [2.847, 9.515, 22.735], [7.828, 0.771, 19.048], [5.569, 6.013, 22.537], [4.379, 4.162, 20.04], [6.734, 2.525, 18.952], [1.671, 4.295, 20.888], [8.427, 0.766, 24.549], [4.321, 9.514, 24.124], [6.984, 0.764, 23.024], [8.168, 9.243, 19.317], [2.397, 9.56, 20.22], [8.081, 4.136, 19.395], [0.883, 9.599, 18.897], [2.844, 2.515, 22.736], [2.848, 6.013, 22.735], [5.21, 2.356, 20.354], [5.617, 0.766, 24.496], [1.734, 0.763, 23.02], [0.1, 9.632, 17.135], [1.557, 0.867, 20.88], [8.096, 9.514, 22.741], [1.736, 7.764, 23.021], [9.495, 6.925, 19.523], [8.427, 7.761, 24.549], [0.368, 7.765, 24.493], [6.983, 4.264, 23.021], [6.71, 4.255, 20.928], [2.8, 7.469, 17.332], [0.55, 2.638, 20.433], [9.258, 8.015, 17.196], [7.914, 0.593, 15.187], [1.798, 6.31, 18.626], [4.478, 7.24, 16.054], [0.843, 3.688, 16.016], [8.877, 0.638, 17.271], [10.301, 4.032, 12.4], [8.273, 7.69, 18.58], [1.346, 0.18, 14.335], [3.354, 6.333, 13.918], [4.484, 0.456, 16.224], [0.085, 9.658, 12.025], [7.249, 2.919, 11.952], [6.495, 5.43, 16.284], [8.835, 7.739, 14.451], [3.109, 4.02, 18.061], [8.846, 4.079, 17.483], [4.189, 0.352, 20.533], [4.397, 0.314, 17.814]]}, "structure_after_r2SCAN": {"cell_angstrom": [10.5, 10.5, 30.0], "elements": "Si O Si O O Si Si O Si O O O O Si O Si O O O O Si O Si O O Si Si Si O O O O Si O O Si O O O Si O O O Si O Si O O O O O O O Si Si O O O O O O O Si Si Si O Si O O Si O O O Hf O O O Hf Hf O Hf O O O O O O O O O O Hf O O O Hf O O O Hf O O O O O Hf O O O Hf O Hf O Hf Hf O Hf O O O O O Hf Hf O Hf Hf O O O Hf O Hf Hf O O Hf O O O Hf O Hf Hf O Pb O O O O Pb V Pb Pb O O O O Pb Pb O O V", "tags": "0000110001101111111110100001111010101101010011010100110011100000000011001221112122121221222111111121221122212212212212111222111122122112212221111111111111111111111", "positions_angstrom": [[4.75, 7.036, 8.798], [2.42, 5.132, 6.052], [0.911, 1.338, 6.316], [9.968, 1.146, 5.548], [8.348, 0.586, 12.131], [6.994, 5.371, 9.385], [4.015, 5.354, 6.429], [6.361, 6.863, 9.008], [9.177, 10.267, 5.98], [10.324, 7.852, 10.155], [5.723, 0.662, 11.996], [8.077, 5.046, 8.15], [9.754, 5.74, 15.168], [4.376, 0.85, 11.088], [5.708, 4.338, 9.677], [0.312, 8.113, 11.704], [0.532, 4.29, 10.411], [1.431, 4.944, 13.65], [4.564, 0.631, 9.5], [2.052, 8.954, 9.449], [1.748, 4.769, 9.536], [4.184, 5.686, 8.038], [2.992, 8.671, 10.723], [8.884, 2.545, 8.262], [4.571, 6.675, 5.641], [6.017, 2.934, 6.404], [1.333, 4.062, 6.645], [7.098, 1.384, 11.5], [3.152, 4.721, 10.396], [9.719, 9.836, 14.836], [3.421, 10.081, 11.468], [9.097, 10.41, 7.62], [0.812, 5.16, 15.16], [2.568, 8.235, 5.66], [4.102, 2.463, 11.162], [8.727, 3.839, 7.289], [10.104, 7.199, 12.769], [7.055, 1.283, 9.882], [7.56, 3.459, 6.2], [5.557, 6.717, 16.907], [10.188, 4.301, 6.652], [5.238, 4.664, 12.12], [1.618, 2.688, 5.81], [0.97, 7.788, 9.013], [1.631, 6.328, 9.069], [9.94, 0.631, 11.657], [4.386, 8.223, 7.737], [0.257, 1.715, 12.485], [6.209, 0.022, 7.656], [9.849, 0.807, 10.055], [0.701, 8.116, 7.478], [10.209, 9.089, 5.46], [7.45, 4.994, 13.578], [4.525, 4.012, 10.781], [6.171, 10.5, 6.026], [0.667, 1.459, 7.916], [7.614, 5.334, 10.911], [9.222, 2.158, 19.281], [4.163, 7.621, 10.243], [5.818, 1.536, 5.565], [7.659, 10.104, 5.45], [1.819, 3.884, 8.167], [4.148, 8.184, 6.114], [5.887, 1.155, 8.766], [1.2, 8.951, 6.174], [4.926, 4.071, 6.012], [9.696, 1.158, 8.506], [5.078, 9.391, 5.525], [0.731, 0.999, 16.337], [6.894, 4.525, 12.174], [1.77, 10.483, 6.186], [5.759, 2.565, 7.975], [4.055, 8.174, 20.214], [4.182, 2.62, 23.992], [0.181, 9.623, 22.404], [1.443, 7.898, 20.802], [1.47, 8.742, 16.147], [5.515, 9.481, 20.323], [6.847, 7.87, 22.889], [5.858, 10.477, 18.299], [4.184, 6.118, 23.991], [3.038, 0.87, 24.414], [3.237, 9.495, 18.111], [5.48, 7.868, 24.362], [8.581, 2.734, 15.241], [0.183, 6.122, 22.403], [5.432, 9.622, 22.405], [4.55, 6.406, 18.189], [0.228, 4.37, 24.358], [7.957, 2.62, 22.6], [7.96, 6.12, 22.598], [8.064, 4.615, 15.536], [7.066, 6.014, 18.915], [3.983, 2.002, 18.354], [6.553, 7.762, 20.763], [5.377, 6.134, 20.181], [9.633, 4.507, 20.249], [6.697, 0.85, 20.74], [8.288, 4.37, 24.411], [0.532, 6.173, 20.203], [5.429, 2.621, 22.405], [3.04, 7.871, 24.413], [1.99, 7.918, 11.805], [1.074, 2.932, 18.432], [0.178, 2.619, 22.401], [9.433, 2.619, 23.988], [3.037, 4.37, 24.416], [1.97, 6.157, 15.752], [5.479, 4.369, 24.361], [9.436, 9.619, 23.992], [6.596, 7.887, 17.34], [9.432, 6.119, 23.989], [0.231, 0.871, 24.361], [10.143, 2.534, 17.089], [1.596, 4.37, 22.888], [2.71, 9.621, 22.601], [7.696, 0.878, 18.93], [5.432, 6.119, 22.404], [4.243, 4.255, 19.917], [6.621, 2.628, 18.819], [1.542, 4.405, 20.751], [8.29, 0.872, 24.416], [4.184, 9.62, 23.99], [6.846, 0.87, 22.89], [7.986, 9.335, 19.196], [2.266, 9.66, 20.108], [7.959, 4.239, 19.284], [0.746, 9.655, 18.782], [2.707, 2.621, 22.603], [2.71, 6.119, 22.602], [5.085, 2.454, 20.222], [5.48, 0.872, 24.363], [1.596, 0.869, 22.886], [-0.047, 9.693, 17.031], [1.432, 0.968, 20.741], [7.958, 9.62, 22.608], [1.598, 7.87, 22.887], [9.349, 7.033, 19.412], [8.289, 7.867, 24.415], [0.23, 7.871, 24.36], [6.846, 4.37, 22.887], [6.577, 4.359, 20.794], [2.68, 7.566, 17.229], [0.423, 2.743, 20.318], [9.114, 8.091, 17.078], [7.803, 0.658, 15.082], [1.663, 6.405, 18.5], [4.346, 7.308, 15.929], [0.72, 3.76, 15.916], [8.775, 0.71, 17.167], [10.219, 4.043, 12.373], [8.112, 7.774, 18.472], [1.359, 0.204, 14.354], [3.271, 6.359, 13.847], [4.306, 0.55, 16.078], [0.088, 9.691, 12.009], [7.196, 2.924, 11.956], [6.349, 5.48, 16.184], [8.733, 7.821, 14.391], [2.986, 4.132, 17.945], [8.768, 4.172, 17.396], [4.072, 0.461, 20.376], [4.257, 0.419, 17.678]]}, "run_times": ["melt and quench of 2 cells with the learned potential PET-MAD, 64 runs (163 atoms): 3,244 to 5,828 s each on 4 vCPUs (AMD EPYC, Intel Xeon).", "r²SCAN relaxation, 127 runs (163 atoms): 108 to 819 s each on 16 vCPUs (AMD EPYC, Intel Xeon).", "HSE06 single point, 4 runs (163 atoms): 756 to 891 s each on 16 vCPUs (AMD EPYC)."]}